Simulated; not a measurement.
{"formula": "Mg6FeO8", "space_group": "Fm-3m", "property": "lattice thermal conductivity", "of": {"temperature_K": 300}, "method": {"name": "the phonons' Boltzmann equation with three-phonon, four-phonon and isotope scattering but none by spins, and wave-like tunnelling between branches, on forces from r²SCAN+U", "program": "The DFT code, phono3py 4.13 and FourPhonon 1.3, with our own scripts for the force constants", "known_error": "Our test against measurement left out runs that failed such a check."}, "notes": ["The crystal is taken as perfectly ordered, and any mixing of its elements on one kind of site, as in a solid solution, would usually lower the conductivity, and greatly if their masses differ widely.", "An element's sites are numbered in the order in which the structure lists them.", "Wavevectors q are in the reciprocal axes of the conventional cell.", "The remaining notes are on the crystal's structure and ground state.", "In our tests on oxides, the gap in r²SCAN with a U missed measured ones by 0.5 eV on average, and was about as often too wide as too narrow.", "r²SCAN+U can choose the wrong magnetic order, or give one to a crystal that really has none."], "caution": "Some of these results are doubtful; see the notes after them.", "structure": {"cell": {"a": 8.35}, "sites": [["Mg", "24d", 0, 0.25, 0.25], ["Fe", "4a", 0, 0, 0], ["O", "8c", 0.25, 0.25, 0.25], ["O", "24e", 0.2282, 0, 0]], "relaxed_in": "r²SCAN+U (U = 2.5 eV on Fe)", "starting_structure": "a calculated one, made by putting other elements into a structure from the Materials Project or the Crystallography Open Database and relaxing it with the learned potential PET-OMat"}, "values": {"conductivity_W_per_m_K": null}, "ground_state": {"method": "r²SCAN+U", "program": "dft", "energy_above_hull_meV_per_atom": 19, "magnetic_order": "antiferromagnetic"}, "notes_on_the_results": {"notes": ["Those differ slightly, which adds to the error of any difference between the runs, and can by itself fail a check.", "The conductivity isn't settled, since the fitted force constants miss the cubic forces by 32.8%, where the limit is 25%. That is a failure of the fit, which in a magnet or a metal can come of the electrons changing their state as the atoms move.", "The solution itself came to 16.2 W/(m K), as a mean over directions. That and the figures below may be far off, and count as no values. The force constants were fitted to the forces in 20 randomly displaced supercells, with Born charges found by perturbation theory with PBEsol+U, on the crystal as relaxed in that, with a U of 3.5 eV on Fe.", "The forces are those of the antiferromagnetic state that was calculated, at 0 K. Its spins or orbitals then have less symmetry than the crystal, so the fit averages the force constants over their domains, and misses the harmonic forces by 4.9%. Heat that the spins carry is left out, and so is their scattering of phonons. That scattering would lower the lattice's part, above all where the spins are disordered. In our test at 300 K, MnF₂, MnO and MnTe, and NiO and Fe₂O₃ with a U, came out at 0.7 to 1.4 times their measured conductivities, but Cr₂O₃ at 3.4 times.", "The heat capacity is 3.11 MJ/(m³ K). In displacements as large as classical thermal motion's, the cubic forces are 14% of the harmonic ones. The strongest bonds set that figure, which says little of a loosely held atom. Over all the modes, most of which carry little heat, the phonons' widths are on average 0.9% of their frequencies. Four-phonon collisions make 4% of the scattering of those that carry the heat.", "Half of the heat is carried by phonons below 123 cm⁻¹, and nine tenths below 376, in a spectrum that reaches 693. Half is carried by free paths of over 39 nm, in modes that hold 0.97% of the heat capacity. Half is carried by phonons that are faster than 5.2 km/s, and half by those that live longer than 6.5 ps. These medians follow whichever modes still carry the heat, so more scattering can raise them.", "By frequency, 38% of the heat is carried below 100 cm⁻¹, and from there, in steps of 50 cm⁻¹, the shares are 25, 14, 6, 3, 3, 3 and 4%, with 5% above 450. By branch, counted from the lowest at each wavevector, the first 6 carry 17, 34, 28, 1, 1 and 2%, and the other 39 together 18%.", "These are the 8 modes with the largest shares of the heat on this mesh of 729 wavevectors, each with its number of equivalent wavevectors, its frequency, speed and lifetime, and their joint share: branch 3 at q = (1/9, 1/9, 1/9), ×8, 70 cm⁻¹, 9.0 km/s, 40 ps, 11.8%; branch 1 at q = (2/9, 0, 0), ×6, 50 cm⁻¹, 5.5 km/s, 63 ps, 4.9%; branch 2 at q = (2/9, 0, 0), ×6, 50 cm⁻¹, 5.5 km/s, 63 ps, 4.9%; branch 2 at q = (2/9, 2/9, 0), ×12, 71 cm⁻¹, 5.7 km/s, 36 ps, 4.9%; branch 2 at q = (4/9, 2/9, 0), ×24, 111 cm⁻¹, 5.4 km/s, 18 ps, 3.6%; branch 3 at q = (2/9, 2/9, 0), ×12, 111 cm⁻¹, 8.3 km/s, 9.9 ps, 2.8%; branch 3 at q = (1/3, 1/9, 1/9), ×24, 128 cm⁻¹, 8.2 km/s, 5.2 ps, 2.6%; branch 2 at q = (1/3, 1/9, 1/9), ×24, 80 cm⁻¹, 5.1 km/s, 12 ps, 2.4%. The modes nearest Γ also stand for the longer waves that the mesh misses, so their shares, and those of the lowest frequencies, depend on the mesh.", "It would be 4% higher without four-phonon scattering, 4% higher with one isotope of each element, and the same by relaxation times. Tunnelling between modes gives 5% of it, or 0.78 W/(m K), which is left out of the shares of the heat above. Our own correction for the longest sound waves, which phono3py's mesh samples poorly, gives 12% of the conductivity. In grains of 100 nm, whose walls scatter every phonon, it is 10.4 W/(m K), or 64% as much. That includes 0.78 W/(m K) of tunnelling, which was calculated again with the walls' scattering added to the modes' widths. Of the heat in those grains, tunnelling aside, half is carried below 165 cm⁻¹ and nine tenths below 428, and the lowest three branches carry 67%. Tunnelling isn't calculated again for the mean values without four-phonon scattering and with one isotope of each element, but is held at 0.78 W/(m K).", "By the fitted force constants, the lowest optical mode at Γ is 226 cm⁻¹, with 95% of its kinetic energy on Mg; and the lowest mode of the waves that double the cell, at L, is 145 cm⁻¹, moving the atoms mostly across the wavevector, with 40% of its kinetic energy on Mg, 35% on O (29% on O2) and 25% on Fe. A mode can be low because its atoms are heavy, so these shares needn't show which atom is held most loosely.", "A separate calculation of its harmonic spectrum, by frozen waves, found no imaginary mode at its own wavevectors."]}, "run_times": {"this_property": ["Drawing of randomly displaced supercells: 1 s on 4 vCPUs (AMD EPYC).", "r²SCAN+U single point, 17 runs (spin-polarised): from 44 s (90 atoms, 4 k-points) to 17 min (150 atoms, 2×2×2 k-mesh) on 16 vCPUs (AMD EPYC), summing to 67 min.", "r²SCAN+U single point, with its SCF unconverged, 7 runs (spin-polarised): from 8.5 min (150 atoms, 2 k-points) to 31 min (150 atoms, 6 k-points) on 16 vCPUs (AMD EPYC), summing to 2.3 h.", "r²SCAN+U single point, 7 runs (spin-polarised): from 17 min (150 atoms, 2 k-points) to 65 min (150 atoms, 6 k-points) on 32 vCPUs, summing to 4.0 h.", "PBEsol+U single point, 2 runs (30 atoms, 32 k-points, spin-polarised): 14 to 24 s each on 4 vCPUs (AMD EPYC).", "PBEsol+U search for the lowest filling of the orbitals (30 atoms, 8 k-points, spin-polarised, light settings): 1.7 min on 4 vCPUs (AMD EPYC).", "PBEsol+U relaxation, 2 runs (30 atoms, spin-polarised): 16 s (32 k-points, 6 steps) and 20 s (150 k-points, 2 steps) on 16 vCPUs (AMD EPYC).", "PBEsol+U single point with band energies, 2 runs (30 atoms, 150 k-points, spin-polarised): 24 s (bands at 5 k-points) and 31 s (bands at 79 k-points) on 16 vCPUs (AMD EPYC).", "PBEsol+U DFPT permittivity and Born charges with their ground state (30 atoms, 72 k-points, further k-points of its own for the field's response, spin-polarised): 2.3 min on 16 vCPUs (AMD EPYC).", "phono3py and FourPhonon, phonon Boltzmann transport with three-phonon scattering and randomly sampled four-phonon processes, after a fit of force constants to given forces (15 atoms, 729 three-phonon q-points): 3.7 min on 16 vCPUs (AMD EPYC).", "Together these used 186 vCPU-hours."]}}